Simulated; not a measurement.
{"material": "amorphous Ti₀.₆Ta₀.₄O₂.₂ on GaN", "family": "amorphous insulators on GaN and silicon carbide", "design": {"channel": "GaN", "host": "Ti", "guest": "Ta", "share": 0.4, "nitrogen": 0}, "what": "one cell of amorphous Ti₀.₆Ta₀.₄O₂.₂", "formula": "Ta12Ti18O66", "method": "Quenched from the melt with the learned potential PET-MAD, which also gave the vibrations, and relaxed with its cell in r²SCAN (our DFT code). The gap with vibrations is from one snapshot, so its difference from the gap at rest is noisy. A gap is at Γ. It passes over one filled level for every 20 anions, and up to as many empty ones that are spread over fewer than ten atoms. The optical permittivity is from r²SCAN in VASP.", "check_against_measurements": {"summary": "Barriers for holes were compared with 18 photoemission values from three groups, mostly of simple oxides on GaN. A change of insulator within one group's values was 0.63 eV off, against 1.03 eV for predicting no change, but among the metal oxides alone it was hardly better than predicting no change. Barriers for electrons failed the same check (1.6 eV off, no better than no change), and oxynitrides, the interface's own dipole and the other properties are unchecked.", "properties": {"barrier for holes": {"bar": "missed, with an error in a change of 0.63 eV, where 0.5 was allowed and predicting no change gives 1.03", "least_change_taken_as_resolved": "0.65 eV"}}, "failed": {"barrier for electrons": "an error in a change of 1.63 eV, against a bar of 0.50 and 1.60 for predicting no change"}}, "known_limit": "Against 12 measured cases on GaN and SiC, ten of this method's conduction edges were within about 0.8 eV, as often high as low. MgO's was about 3 eV too low, and that of an oxide of Al and Ti 1.5 eV too high. So a change in the barrier for electrons between insulators was no better than predicting none.", "caveats": ["By our own rule, a cell is partly crystallised if its cations' strongest Bragg peak is over half a perfect crystal's. Glassy ones have 0.15 to 0.4 of it, and some lie between.", "The hybrid's gaps of these glasses can miss those of real films by about 2 eV either way. Silica's is 9.9 eV against a measured 8.9 (Afanas'ev and Stesmans, 2000), and MgO's barriers on GaN are 2.3 eV for holes and 0.1 for electrons, against a measured 1.2 and 2.8 (Supardan and colleagues, 2019)."], "quench_ps": 14.7, "partly_crystallised": false, "density_g_cm3": 5.165, "optical_permittivity_zz": 4.438, "gap_ev": {"r2scan": 3.459, "hse06": 4.639, "dielectric_dependent_pbe0": 5.17, "dielectric_dependent_pbe0_with_vibrations": 5.029}, "cations": {"Ta": {"anions_around": 5.417, "median_bond_angstrom": 1.931}, "Ti": {"anions_around": 5.111, "median_bond_angstrom": 1.868}}, "largest_force_left_ev_angstrom": 0.051, "structure_from_learned_potential": {"lattice_angstrom": [[10.95, 0.0, 0.0], [0.0, 10.95, 0.0], [0.0, 0.0, 10.95]], "sites_fractional": [["Ta", 0.0106, 0.3187, 0.8793], ["O", 0.3962, 0.9742, 0.4319], ["O", 0.8369, 0.3707, 0.8443], ["O", 0.3608, 0.6005, 0.6804], ["Ta", 0.9843, 0.6767, 0.1475], ["Ti", 0.594, 0.5401, 0.0217], ["Ti", 0.1069, 0.9469, 0.1555], ["Ti", 0.5246, 0.0941, 0.7774], ["O", 0.3552, 0.7305, 0.1789], ["O", 0.9371, 0.9772, 0.457], ["O", 0.4491, 0.3975, 0.5347], ["Ti", 0.8347, 0.6951, 0.8839], ["O", 0.512, 0.3848, 0.277], ["O", 0.1805, 0.0773, 0.501], ["O", 0.7853, 0.7699, 0.5741], ["Ti", 0.7246, 0.5227, 0.2586], ["Ti", 0.4331, 0.2456, 0.2052], ["O", 0.6968, 0.4482, 0.1161], ["Ta", 0.3673, 0.8212, 0.3246], ["O", 0.6989, 0.9967, 0.26], ["O", 0.0005, 0.3114, 0.0596], ["O", 0.8016, 0.1941, 0.1717], ["O", 0.2865, 0.8723, 0.6721], ["O", 0.2274, 0.9155, 0.2808], ["O", 0.5673, 0.1862, 0.402], ["Ta", 0.684, 0.8144, 0.1876], ["O", 0.8264, 0.0253, 0.6871], ["O", 0.2401, 0.2681, 0.6416], ["Ti", 0.665, 0.6437, 0.5613], ["Ta", 0.9672, 0.1953, 0.181], ["Ta", 0.0292, 0.5768, 0.6493], ["O", 0.8013, 0.8478, 0.824], ["O", 0.6339, 0.553, 0.4241], ["O", 0.546, 0.7531, 0.5974], ["Ta", 0.2586, 0.6617, 0.0493], ["Ta", 0.3139, 0.4284, 0.6362], ["O", 0.0528, 0.4361, 0.7611], ["Ti", 0.8627, 0.3386, 0.4873], ["O", 0.8861, 0.6187, 0.7481], ["O", 0.416, 0.0762, 0.2327], ["Ti", 0.5682, 0.0124, 0.387], ["O", 0.1984, 0.5223, 0.9552], ["O", 0.3433, 0.2854, 0.0687], ["O", 0.4265, 0.1107, 0.6454], ["O", 0.1871, 0.2827, 0.9063], ["O", 0.832, 0.788, 0.1032], ["Ti", 0.2716, 0.136, 0.9464], ["O", 0.9536, 0.2161, 0.5665], ["O", 0.7736, 0.0728, 0.9477], ["O", 0.1182, 0.7011, 0.735], ["O", 0.5381, 0.8439, 0.3101], ["O", 0.5871, 0.9447, 0.7628], ["Ti", 0.2648, 0.1054, 0.6494], ["O", 0.9796, 0.1639, 0.8317], ["Ti", 0.022, 0.1216, 0.4528], ["Ta", 0.6883, 0.3803, 0.7665], ["O", 0.5889, 0.4216, 0.899], ["O", 0.0314, 0.9136, 0.8446], ["O", 0.3059, 0.2457, 0.328], ["O", 0.6514, 0.9762, 0.5164], ["O", 0.2772, 0.7712, 0.9171], ["O", 0.1376, 0.5984, 0.1678], ["O", 0.4112, 0.5487, 0.0284], ["O", 0.5683, 0.1956, 0.0997], ["O", 0.0, 0.8104, 0.2778], ["Ti", 0.3185, 0.4127, 0.9513], ["O", 0.1019, 0.1023, 0.2801], ["Ta", 0.9108, 0.8099, 0.4289], ["Ta", 0.6862, 0.0803, 0.0953], ["Ti", 0.8902, 0.0069, 0.8385], ["O", 0.9543, 0.628, 0.9857], ["Ti", 0.1758, 0.8417, 0.8011], ["O", 0.4302, 0.1083, 0.9115], ["O", 0.684, 0.6414, 0.9302], ["O", 0.1155, 0.8005, 0.0761], ["Ti", 0.3788, 0.7435, 0.6125], ["O", 0.2187, 0.0567, 0.8036], ["O", 0.9567, 0.2552, 0.349], ["Ti", 0.7155, 0.9067, 0.6645], ["O", 0.6204, 0.6509, 0.1743], ["O", 0.9688, 0.0353, 0.1098], ["O", 0.9166, 0.4793, 0.5384], ["O", 0.1745, 0.5032, 0.5697], ["O", 0.6568, 0.534, 0.6818], ["O", 0.2102, 0.0375, 0.0605], ["Ta", 0.5854, 0.3533, 0.4305], ["O", 0.7682, 0.7659, 0.3419], ["O", 0.7503, 0.3744, 0.3504], ["Ti", 0.2806, 0.0864, 0.3402], ["O", 0.0091, 0.7014, 0.5136], ["O", 0.6303, 0.2195, 0.7652], ["O", 0.7113, 0.3319, 0.5734], ["O", 0.6162, 0.9169, 0.0656], ["O", 0.371, 0.396, 0.7978], ["O", 0.883, 0.5705, 0.2423], ["O", 0.3311, 0.7168, 0.4517]]}, "structure_after_r2scan": {"lattice_angstrom": [[11.075, 0.116, 0.033], [0.116, 10.731, 0.141], [0.033, 0.141, 11.063]], "sites_fractional": [["Ta", 0.0108, 0.3206, 0.8819], ["O", 0.3927, 0.9697, 0.4335], ["O", 0.8379, 0.371, 0.8361], ["O", 0.3628, 0.5939, 0.6811], ["Ta", 0.9758, 0.6748, 0.1542], ["Ti", 0.5926, 0.5436, 0.0112], ["Ti", 0.1144, 0.9508, 0.1539], ["Ti", 0.5249, 0.099, 0.7776], ["O", 0.3496, 0.7224, 0.1828], ["O", 0.9343, 0.9836, 0.4525], ["O", 0.4514, 0.3905, 0.5422], ["Ti", 0.8383, 0.6936, 0.8782], ["O", 0.5176, 0.3927, 0.279], ["O", 0.1818, 0.0756, 0.4973], ["O", 0.7855, 0.7791, 0.5798], ["Ti", 0.7156, 0.5063, 0.2477], ["Ti", 0.4365, 0.2525, 0.2132], ["O", 0.6912, 0.4402, 0.1029], ["Ta", 0.3651, 0.8135, 0.3253], ["O", 0.6933, 0.9933, 0.2667], ["O", 0.9894, 0.3239, 0.0587], ["O", 0.8052, 0.186, 0.18], ["O", 0.2861, 0.8761, 0.6645], ["O", 0.2262, 0.9132, 0.2844], ["O", 0.5602, 0.1858, 0.3997], ["Ta", 0.6787, 0.8106, 0.1952], ["O", 0.8275, 0.0399, 0.6943], ["O", 0.2458, 0.2547, 0.6421], ["Ti", 0.6667, 0.6552, 0.5411], ["Ta", 0.9679, 0.2022, 0.1808], ["Ta", 0.034, 0.5772, 0.6457], ["O", 0.8063, 0.8525, 0.8245], ["O", 0.6305, 0.5476, 0.4182], ["O", 0.5381, 0.751, 0.5818], ["Ta", 0.2487, 0.6638, 0.0553], ["Ta", 0.3138, 0.4189, 0.6404], ["O", 0.0603, 0.434, 0.7621], ["Ti", 0.8652, 0.3405, 0.4849], ["O", 0.8944, 0.6169, 0.7473], ["O", 0.4156, 0.0757, 0.2352], ["Ti", 0.5633, 0.0093, 0.3911], ["O", 0.1962, 0.5229, 0.9647], ["O", 0.3479, 0.2993, 0.0818], ["O", 0.433, 0.1029, 0.6427], ["O", 0.1841, 0.276, 0.9194], ["O", 0.8283, 0.7959, 0.1183], ["Ti", 0.2689, 0.126, 0.9344], ["O", 0.9566, 0.2162, 0.5648], ["O", 0.7764, 0.0724, 0.956], ["O", 0.1234, 0.7013, 0.7261], ["O", 0.534, 0.8365, 0.3157], ["O", 0.5932, 0.9472, 0.7667], ["Ti", 0.2738, 0.0863, 0.6425], ["O", 0.9843, 0.1632, 0.8363], ["Ti", 0.026, 0.1245, 0.4505], ["Ta", 0.6924, 0.3873, 0.7568], ["O", 0.5894, 0.4349, 0.8831], ["O", 0.0313, 0.91, 0.8456], ["O", 0.3089, 0.2499, 0.3315], ["O", 0.6481, 0.9792, 0.5205], ["O", 0.2688, 0.7723, 0.9177], ["O", 0.1291, 0.5945, 0.1728], ["O", 0.411, 0.5535, 0.0199], ["O", 0.5704, 0.1999, 0.1048], ["O", 0.991, 0.805, 0.2818], ["Ti", 0.322, 0.4157, 0.957], ["O", 0.1054, 0.1075, 0.2757], ["Ta", 0.9046, 0.8134, 0.4307], ["Ta", 0.6867, 0.0807, 0.102], ["Ti", 0.8917, 0.0111, 0.8444], ["O", 0.9504, 0.6368, 0.9902], ["Ti", 0.175, 0.8428, 0.7972], ["O", 0.4295, 0.1197, 0.9094], ["O", 0.6872, 0.6487, 0.9281], ["O", 0.1116, 0.8004, 0.0804], ["Ti", 0.3752, 0.7387, 0.6083], ["O", 0.2194, 0.0449, 0.7992], ["O", 0.9621, 0.2628, 0.3483], ["Ti", 0.7227, 0.9185, 0.6685], ["O", 0.6186, 0.6464, 0.1706], ["O", 0.9832, 0.0461, 0.101], ["O", 0.9205, 0.4797, 0.5378], ["O", 0.1774, 0.4992, 0.5702], ["O", 0.6709, 0.5453, 0.667], ["O", 0.2252, 0.0273, 0.0597], ["Ta", 0.585, 0.3545, 0.4349], ["O", 0.7604, 0.7571, 0.3566], ["O", 0.749, 0.3638, 0.349], ["Ti", 0.2818, 0.0869, 0.3378], ["O", 0.0075, 0.7058, 0.5146], ["O", 0.6282, 0.2256, 0.7624], ["O", 0.713, 0.3321, 0.5703], ["O", 0.612, 0.9189, 0.0741], ["O", 0.3638, 0.3856, 0.8021], ["O", 0.8722, 0.5592, 0.2342], ["O", 0.3253, 0.7078, 0.4519]]}, "run_times": ["r²SCAN and HSE06 on the channel's crystal in our DFT code (4 atoms): 11 s on 16 vCPUs (Intel Xeon).", "melt, quench and vibrations of the glass with PET-MAD, 6 runs (96 atoms): 2,387 to 5,076 s each on 4 vCPUs (AMD EPYC).", "r²SCAN relaxation of the glass in our DFT code, 6 runs (96 atoms): 138 to 1,057 s each on 16 vCPUs (AMD EPYC, Intel Xeon).", "levels of the glass in our DFT code, once with HSE06 and twice with dielectric-dependent PBE0, 6 runs (96 atoms): 223 to 655 s each on 16 vCPUs (AMD EPYC, Intel Xeon).", "melt and quench of the insulator on the channel with PET-MAD, 10 runs (289 atoms): 790 to 1,932 s each on 16 vCPUs (AMD EPYC, Intel Xeon).", "r²SCAN relaxation of the stack in our DFT code, 10 runs (379 atoms): 419 to 1,369 s each on 16 vCPUs (AMD EPYC, Intel Xeon)."]}